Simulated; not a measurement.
{"formula": "FeS2", "space_group": "Pa-3", "property": "a first look at the mean thermal expansion and, from orthorhombic up, each axis's", "method": {"name": "quasi-harmonic phonons in a learned potential, starting from the crystal as relaxed in r²SCAN", "program": "the learned potential PET-OMat", "settings": {"potential": "PET-OMat"}, "run_in": "PET-OMat", "by_quantity": ["bulk modulus: PET-OMat, Reuss's bound at 300 K, on a structure that the potential relaxed and DFT didn't", "Grüneisen parameter, linear thermal expansion: PET-OMat, quasi-harmonic to first order, on a structure that the potential relaxed and DFT didn't, at 300 K", "heat capacity: PET-OMat, quasi-harmonic to first order, at constant pressure, on a structure that the potential relaxed and DFT didn't, at 300 K", "mean linear thermal expansion: PET-OMat, quasi-harmonic to first order, on a structure that the potential relaxed and DFT didn't"], "in_general": "The potential, not DFT, relaxes the crystal, whose phonons are calculated with it pulled and pushed. Grüneisen's relation gives the expansion, at the volume of 0 K. A potential's phonons can change erratically with strain. Which axis expands most is often wrong. The potential gives the forces and stresses. Our own scripts relax the crystal and take its compliance and force constants by finite differences, phonopy interpolates those, and the scripts sum over the modes.", "caveats": ["This first-order formula was chosen here over the full quasi-harmonic one because it matched measured expansions better, and this crystal may have been among those compared."]}, "notes": ["Thermal expansion, quasi-harmonic to first order, in the learned potential PET-OMat, which learned PBE. The potential itself relaxed the crystal, to 13.03 Å³ per atom, and every value here is for that structure, which DFT didn't relax. The phonons are on a dense mesh, with the crystal pulled and pushed a little. It leaves out electrons, spins, defects, melting and other changes of phase, and any anharmonicity beyond the modes' shift with strain."], "structure": {"cell": {"a": 5.403}, "sites": [["Fe", "4a", 0, 0, 0], ["S", "8c", 0.385, 0.385, 0.385]], "relaxed_in": "r²SCAN", "starting_structure": "a measured one from the Crystallography Open Database"}, "values": {"mean_linear_thermal_expansion_at_300_K_by_a_learned_potential_in_10⁻⁶/K": 8.5, "mean_linear_thermal_expansion_from_300_to_1000_K_by_a_learned_potential_in_10⁻⁶/K": 9.8, "mean_Grüneisen_parameter_at_300_K_by_a_learned_potential": 1.48, "thermal_pressure_coefficient_at_300_K_by_a_learned_potential_in_MPa/K": 3.85, "Reuss_bulk_modulus_at_300_K_by_a_learned_potential_in_GPa": "146.7 (and 158.5 at 0 K without vibrations)", "heat_capacity_at_constant_pressure_at_300_K_by_a_learned_potential_in_J/(K·mol_of_atoms)": 20.8, "thermal_expansion_along_a_at_300_K_by_a_learned_potential_in_10⁻⁶/K": 8.5, "thermal_expansion_along_b_at_300_K_by_a_learned_potential_in_10⁻⁶/K": 8.5, "thermal_expansion_along_c_at_300_K_by_a_learned_potential_in_10⁻⁶/K": 8.5}, "notes_on_the_results": {"notes": ["At 300 K the mean linear coefficient is 8.5 × 10⁻⁶/K. The mean coefficient is 2.5 at 100 K, 6.7 at 200 K, 9.3 at 400 K, 9.7 at 500 K, 10.0 at 700 K, 10.2 at 1000 K and 10.3 at 1300 K, and averages 9.8 from 300 to 1000 K. The modes and the stiffness are kept as at 0 K, so a real crystal's coefficient usually rises further when hot.", "At 300 K the coefficient is the mean Grüneisen parameter, 1.48, times the heat capacity, 2.60 J/(K cm³), over three times the bulk modulus, 150.9 GPa by Reuss's bound, all at the volume that zero-point motion gives at 0 K. The first two multiply to the thermal pressure coefficient, by which the pressure rises at fixed volume: 3.85 MPa/K.", "The lowest third of the modes, at 220 cm⁻¹ on average and with 59% of their kinetic energy on Fe, have a Grüneisen parameter of 1.28, and add 2.7 × 10⁻⁶/K to the mean coefficient. For the middle third (327 cm⁻¹, 78% on S) those are 1.63 and 3.1, and for the highest (400 cm⁻¹, 82% on S) 1.56 and 2.7.", "Zero-point motion changes the static crystal's volume by +0.71%, and warming to 300 K by a further +0.40%. That takes the bulk modulus from the static crystal's 158.5 GPa to 146.7. The heat capacity at 300 K is 20.5 J/(K·mol of atoms) at constant volume, and 20.8 at constant pressure."]}, "run_times": {"this_calculation": ["The learned potential PET-OMat, relaxation (12 atoms): 11 s on 4 vCPUs (AMD EPYC).", "The learned potential PET-OMat, relaxation, and quasi-harmonic phonons in supercells (12-atom unit cell): 89 s on 4 vCPUs (AMD EPYC).", "Together these used 6.7 vCPU-minutes."]}}